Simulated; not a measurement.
{"formula": "MnAlCrO4", "space_group": "Imma", "property": "surface energy and band edges", "of": {"face": "(1 1 0)", "termination": "half a plane of Mn, with 2 O at 0.91 Å beneath it as cut"}, "method": {"name": "r²SCAN+U (U = 1.7 eV on Mn and 1 eV on Cr) on a slab, with HSE06 for the band edges that are marked so", "program": "dft", "known_error": "Magnets with a gap are untested, and on ten faces of other crystals ionisation energies were on average 0.8 eV too low in r²SCAN and 0.4 eV off in HSE06, and up to 1.7 and 1.1 too low. No slab in those tests had a U."}, "notes": ["The slab was started in the crystal's magnetic order, and no other was tried at the face.", "The band edges are the crystal's own, and leave out the face's states in the gap.", "The moments are sizes, for each element's outermost atoms, however deep those lie. Each is within a sphere whose radius is about 0.4 of its atom's shortest bond, so a change in that bond at the face changes the value by that alone.", "The cut leaves half of one plane on each side, and a face that ends in a whole plane can have very different values.", "With a U, the d or f electrons at a face may have several states, and no other was sought.", "The slab is bare and stoichiometric. A learned potential (PET-OMat) chose its cut and starting positions, from which r²SCAN+U relaxed it, with its middle held. A reconstruction may have been missed.", "The remaining notes are on the crystal's structure and ground state.", "A non-collinear magnetic order, of which none was calculated, may be lower.", "In our tests on oxides, the gap in r²SCAN with a U missed measured ones by 0.5 eV on average, and was about as often too wide as too narrow.", "r²SCAN+U can choose the wrong magnetic order, or give one to a crystal that really has none."], "caution": "Some of these results are doubtful; see the notes after them.", "values": {"surface_energy_J_per_m2": 1.57, "ionisation_energy_eV": 4.87, "electron_affinity_eV": 2.19, "ionisation_energy_hse06_eV": 5.4, "electron_affinity_hse06_eV": 1.62, "gap_at_face_eV": 2.13, "empty_surface_states_below_conduction_bottom_eV": 0.56, "tensile_surface_stress_averaged_over_directions_N_per_m": 1.5, "outer_atoms_move_out_from_slab_middle_A": {"Mn": -0.61}, "moment_within_spheres_of_topmost_atoms_μB": {"Mn": 4.04, "Cr": 2.36}, "their_moment_within_spheres_in_the_crystal_μB": {"Mn": 4.02, "Cr": 2.43}}, "structure": {"cell": {"a": 5.796, "b": 5.972, "c": 8.33}, "sites": [["Mn", "4e", 0, 0.25, 0.6295], ["Al", "4c", 0.25, 0.25, 0.25], ["Cr", "4a", 0, 0, 0], ["O", "8h", 0, 0.0374, 0.2394], ["O", "8i", 0.2263, 0.25, 0.0211]], "relaxed_in": "r²SCAN+U (U = 1.7 eV on Mn and 1 eV on Cr)", "starting_structure": "a guess, made by putting other elements into another crystal's structure, and relaxing or resizing it with learned potentials", "slab": {"atoms": 140, "thickness_A": 20.8, "surface_cell": {"a": 8.32, "b": 8.33, "gamma": 90.0}}}, "ground_state": {"method": "r²SCAN+U", "program": "dft", "energy_above_hull_meV_per_atom": 0, "magnetic_order": "ferrimagnetic", "kind_of_order_is_decided_in_this_method": false}, "notes_on_the_results": {"notes": ["Relaxing moves Mn atoms by up to 1.2 Å, so the values are of a face that has rearranged, and may no longer end as it was cut.", "The cut breaks 5.8 Al–O (1.93 Å), 5.8 Cr–O (2.00 Å) and 5.8 Mn–O (2.02 to 2.03 Å) bonds per nm², for the two new faces together.", "The remaining notes are on the crystal's structure and ground state.", "The magnetic order is undecided, since the lowest states are too close to rank with confidence.", "The gap depends on the order: in r²SCAN+U and on the same k-points, another state, with opposed spins and no net moment, has a gap that is 0.34 eV wider."]}, "run_times": {"this_property": ["The learned potential PET-OMat, first guess at the structure, which DFT may not use (14 atoms): 9 s on 4 vCPUs (Intel Xeon).", "The learned potential PET-OMat, screening and relaxations of candidate slabs, 4 runs (at most 96 atoms): from 74 s (1 face) to 6.5 min (12 faces) on 16 vCPUs, summing to 13 min.", "r²SCAN+U single point, 19 runs (spin-polarised): from 8 s (28 atoms, 48 k-points) to 20 min (140 atoms, 50 k-points, cell with vacuum) on 16 vCPUs, summing to 86 min.", "r²SCAN+U single point, 2 runs (14 atoms, spin-polarised): 18 s (108 k-points) and 28 s (80 k-points) on 4 vCPUs (Intel Xeon).", "r²SCAN+U relaxation in a fixed cell, 4 runs (spin-polarised, cell with vacuum): from 96 s (84 atoms, 4 k-points, 6 steps) to 3.5 min (140 atoms, 6 k-points, 5 steps) on 16 vCPUs, summing to 9.1 min.", "r²SCAN+U single point with band energies, 2 runs (140 atoms, spin-polarised, cell with vacuum): 4.3 min (9 k-points, bands at 16 k-points) and 7.2 min (8 k-points, bands at 18 k-points) on 16 vCPUs (AMD EPYC).", "r²SCAN+U single point with band energies (14 atoms, 48 k-points, bands at 1 k-point, spin-polarised): 15 s on 4 vCPUs (Intel Xeon).", "HSE06 single point with band energies (14 atoms, 48 k-points, bands at 1 k-point, spin-polarised): 13 s on 16 vCPUs (AMD EPYC).", "HSE06 single point, 2 runs (84 atoms, spin-polarised, cell with vacuum): 3.5 min (4 k-points) and 7.5 min (6 k-points) on 16 vCPUs (AMD EPYC).", "Together these used 35 vCPU-hours.", "These runs were for 5 cuts of its faces together."]}}